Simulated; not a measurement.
{"subject": "Segregation of Cl to the coincidence interface of Ir(111) with Ta-terminated WC-type TaN(0001)", "series": ["Guests at the coincidence interface of Ir(111) with Ta-terminated WC-type TaN(0001), in which the guest changes", "Cl at the interfaces of Ir (fcc), in which the other material or the faces that meet changes"], "method": "Plane-wave PAW r²SCAN, at a cutoff of 570 eV, with no spin–orbit coupling, zero-point energy or entropy. The periodic cell has 187 sites and one guest for every 1.02 nm² of the interface, 10.9 Å from its images. Its size is fixed, and its second interface, whose atoms are held, is 13.4 Å away across the Ir. The learned potential PET-MAD proposed forms at the interface from 72 starts. r²SCAN relaxed 11 of those forms, mostly the likeliest to be lowest. The perfect crystal, in a cell of 108 sites, was searched likewise. The starts had the guest both on sites and in holes, and an atom that it replaces goes to the perfect crystal. A guest beside a vacancy wasn't tried, and a large one may lie lower there. Nor was it tried on the sites of the TaN or inside that, where it may lie lower. Relaxations ran to 0.015 eV/Å, looser than the program's default, on 4 k-points with a Gaussian smearing of 0.25 eV. Each energy is a single point on 25 k-points, at a smearing of 0.15 eV, with a search for lower electronic states, extrapolated to no smearing. In those the program solves a few k-points and interpolates to the rest, which isn't its default, and the search's trials take a coarser mesh. The other cells' meshes are about as dense. The other methods are such single points on r²SCAN's lowest structures, scaled to their own volume of Ir: PBEsol (480 eV, lengths × 0.9959) and RPBE (480 eV, lengths × 1.011). Neighbours are an element's atoms up to 1.25 times as far as its nearest. A segregation energy is a form's energy less that of the guest's lowest form in the perfect crystal, so a negative one means that the interface binds it. Whether the guest would dissolve or precipitate isn't tested.", "known_errors": "In our tests on 6 cases at interfaces, twice the area moved the lowest segregation energy by 0.04 eV on average (8% of the mean size, and at most 0.11 eV), and the change in the work of separation by 0.07 eV on average (8% of the mean size, and at most 0.18 eV). Harder searches on other potentials found a form over 0.05 eV lower, in the bulk or at the interface, in none of 20 random cases, and on the faces in 4 of 20. None of those tests had a compound wire or SiO2. ", "lab_check": "Too few measurements could be compared to pass or fail our segregation energies at interfaces. Against the only one, a loosely measured enthalpy at Al's interface with Al₂O₃, r²SCAN bound the guest too weakly, by 57% of the measured size.", "clean_interface": {"method": "r²SCAN", "surface_cells_of_wire_and_partner": [16, 13], "angle_between_their_shortest_lattice_vectors_deg": 13.9, "wire_strain_percent": 0, "partner_principal_strains_percent": [2.7, 2.7], "wire_thickness_A": 13.4, "partner_thickness_A": 10.9, "wire_atoms_in_a_full_layer": 16, "wire_atoms_added_at_the_interface": 0, "wires_outer_layers": [{"atoms": 16, "spacing_from_the_partners_first_layer_A": 2.27}], "pairs_across_the_interface": {"Ir-N": {"shortest_A": 3.61}, "Ir-Ta": {"shortest_A": 2.5, "within_3.73_A": {"pairs_per_nm2": 52.7, "mean_A": 3.01}}}, "work_of_separation_J_m2": 6.1, "work_of_parting_one_layer_within_the_wire_J_m2": 3.76, "found_by": "learned potentials' searches over translations and the number of the wire's atoms, with the lowest forms relaxed in r²SCAN. The orientation and termination were chosen, and the interface was kept sharp."}, "in_the_perfect_crystal": [{"form": "in place of Ir", "r²SCAN": {"site_without_the_guest": {"neighbours": "12 Ir at a mean 2.72 Å", "Voronoi_volume_A3": 14.2}, "guest_off_that_site_A": 0.6, "guest_to_neighbours_A": {"Ir": [2.34, 2.34, 2.34, 2.84, 2.84, 2.84, 2.84, 2.84, 2.84]}, "guest_Voronoi_volume_A3": 14.7, "largest_move_of_the_host_A": 0.09, "guest_Bader_charge_e": -0.31}}], "at_the_interface": [{"form": "in place of Ir, 0.9 Å from the plane", "such_places_per_nm2": 2.93, "r²SCAN": {"site_without_the_guest": {"neighbours": "1 Ta at a mean 2.50 Å and 9 Ir at a mean 2.70 Å", "Voronoi_volume_A3": 14.7}, "guest_off_that_site_A": 0.78, "guest_to_neighbours_A": {"Ir": [2.29, 2.36, 2.73], "Ta": [2.35, 2.79]}, "guest_Voronoi_volume_A3": 15.4, "largest_move_of_the_host_A": 0.2, "guest_Bader_charge_e": -0.56, "segregation_energy_eV": -1.29}}, {"form": "in place of Ir, 0.4 Å from the plane", "such_places_per_nm2": 2.93, "r²SCAN": {"site_without_the_guest": {"neighbours": "3 Ta at a mean 2.85 Å and 9 Ir at a mean 2.75 Å", "Voronoi_volume_A3": 14.9}, "guest_off_that_site_A": 0.82, "guest_to_neighbours_A": {"Ta": [2.33, 2.37, 2.51], "Ir": [2.37, 2.66, 2.79], "N": [3.03]}, "guest_Voronoi_volume_A3": 15.5, "largest_move_of_the_host_A": 0.19, "guest_Bader_charge_e": -0.69, "segregation_energy_eV": -1.23}}, {"form": "in place of Ir, 0.4 Å from the plane", "such_places_per_nm2": 2.93, "r²SCAN": {"site_without_the_guest": {"neighbours": "3 Ta at a mean 2.88 Å and 9 Ir at a mean 2.74 Å", "Voronoi_volume_A3": 15.0}, "guest_off_that_site_A": 0.8, "guest_to_neighbours_A": {"Ta": [2.35, 2.4, 2.51], "Ir": [2.37, 2.65, 2.95], "N": [3.07]}, "guest_Voronoi_volume_A3": 15.5, "largest_move_of_the_host_A": 0.12, "guest_Bader_charge_e": -0.68, "segregation_energy_eV": -1.16}}, {"form": "in place of Ir, 0.8 Å from the plane (the roomiest site)", "such_places_per_nm2": 2.93, "r²SCAN": {"site_without_the_guest": {"neighbours": "2 Ta at a mean 2.80 Å and 9 Ir at a mean 2.74 Å", "Voronoi_volume_A3": 15.0}, "guest_off_that_site_A": 0.7, "guest_to_neighbours_A": {"Ir": [2.32, 2.35, 2.8, 2.83], "Ta": [2.41, 2.63]}, "guest_Voronoi_volume_A3": 15.3, "largest_move_of_the_host_A": 0.17, "guest_Bader_charge_e": -0.6, "segregation_energy_eV": -1.12}}, {"form": "interstitial, 0.5 Å from the plane, towards the TaN", "such_places_per_nm2": 0.98, "r²SCAN": {"nearest_site_of_the_clean_cell_A": 1.93, "guest_to_neighbours_A": {"Ta": [2.29, 2.29, 2.29], "Ir": [2.5, 2.5, 2.5], "N": [2.82, 2.82, 2.82]}, "guest_Voronoi_volume_A3": 13.1, "largest_move_of_the_host_A": 0.39, "guest_Bader_charge_e": -0.72, "segregation_energy_eV": -1.06}}, {"form": "in place of Ir, 0.7 Å from the plane", "such_places_per_nm2": 2.93, "r²SCAN": {"site_without_the_guest": {"neighbours": "9 Ir at a mean 2.75 Å and 3 Ta at a mean 2.85 Å", "Voronoi_volume_A3": 14.9}, "guest_off_that_site_A": 0.69, "guest_to_neighbours_A": {"Ir": [2.37, 2.51, 2.91], "Ta": [2.4, 2.41]}, "guest_Voronoi_volume_A3": 15.6, "largest_move_of_the_host_A": 0.16, "guest_Bader_charge_e": -0.61, "segregation_energy_eV": -0.94}}, {"form": "in place of Ir, 3.5 Å from the plane (the tightest site)", "such_places_per_nm2": 2.93, "r²SCAN": {"site_without_the_guest": {"neighbours": "12 Ir at a mean 2.71 Å", "Voronoi_volume_A3": 14.1}, "guest_off_that_site_A": 0.62, "guest_to_neighbours_A": {"Ir": [2.32, 2.33, 2.33, 2.84, 2.87]}, "guest_Voronoi_volume_A3": 14.9, "largest_move_of_the_host_A": 0.31, "guest_Bader_charge_e": -0.36, "segregation_energy_eV": -0.72}}], "lowest_form": {"segregation_energy_eV": {"r²SCAN": -1.29, "PBEsol": -1.3, "RPBE": -1.17}, "agreement": "The methods agree on the sign. In r²SCAN, PBEsol and RPBE the interface binds the guest. They span 0.13 eV, or 10% of the largest."}, "cohesion": {"method": "The cell is parted between its two materials by 13 Å of vacuum, with a dipole correction, and relaxed. The change in the work of separation is the guest's energy on the faces less that in its lowest form at the interface (Rice and Wang's measure), so a positive one strengthens it and a negative one embrittles it. This is ideal brittle parting, with no plasticity, and it matters only as far as the guest gathers there. r²SCAN relaxed 4 of the potential's forms on the faces. The two materials stay joined at the cell's second interface.", "lab_check": "This sort missed its lab check, of the sign of a guest's effect on adhesion. With the guest in the lowest form that counted on either face, r²SCAN (in some cases r²SCAN+rVV10) had the right sign in 12 of 13 cases where it lowers a measured adhesion, and in 6 of 11 where it raises one (3 of 11 before we found values on oxides' faces unsound, and stopped counting them). With the guest kept on the wire's face those were 9 of 13 and 9 of 11. Most of the measurements are loose, and a bare face can be far more reactive than a real one.", "doubts": ["Some of these results are doubtful; see the notes after them."], "with_the_guest_on_the_face_of_the_wire": {"form": "added, 1.9 Å beyond the outermost plane of the face of Ir", "r²SCAN": {"guest_to_neighbours_A": {"Ir": [2.48, 2.49, 2.49]}, "largest_move_of_the_host_A": 0.06, "guest_Bader_charge_e": -0.37, "change_in_work_function_eV": -0.18, "segregation_energy_eV": -6.28}, "change_in_work_of_separation_eV_per_guest": {"r²SCAN": -4.99, "PBEsol": -4.71, "RPBE": -4.76}}, "with_the_guest_on_the_face_of_the_other_material": {"form": "added, 1.8 Å beyond the outermost plane of the face of TaN", "r²SCAN": {"guest_to_neighbours_A": {"Ta": [2.53, 2.53, 2.53], "N": [3.18]}, "largest_move_of_the_host_A": 0.08, "guest_Bader_charge_e": -0.71, "change_in_work_function_eV": -0.17}}, "notes_on_the_results": {"doubts": ["In r²SCAN, on the faces, the cell without the guest is magnetic, which may be an artefact.", "The clean Ir parts more easily within itself, so this isn't where the joint would break, and its own atoms may also gain by staying on the other face."]}}, "structure": {"about": "The lowest form at the interface, relaxed in r²SCAN, in Å, from the guest outwards. The interface is normal to z.", "cell": [[10.875, 0.0, 0.0], [-5.437, 9.418, 0.0], [-5.437, 3.139, 24.319]], "atoms": "Cl 0.00 0.00 0.00; Ir -2.19 0.61 -0.26; Ta 1.25 0.23 1.98; Ir -0.88 -2.18 -0.16; Ir 1.88 -1.97 -0.22; Ta -1.83 -0.54 2.04; Ir 0.62 -1.20 -2.58; Ir -0.74 1.21 -2.57; Ir -0.68 2.93 -0.37; Ir 1.99 2.58 -0.40; Ir 3.29 0.29 -0.31; Ta -1.19 2.37 2.02; Ta 0.33 -2.65 2.06; Ir 1.99 1.11 -2.59; Ir -2.09 -1.15 -2.50; N -0.62 0.72 3.46; Ir -3.46 -1.91 -0.25; N 1.51 -1.41 3.49; Ta 3.20 -1.95 2.01; Ta 1.86 3.30 1.99; N -1.43 -2.17 3.50; Ir 3.35 -1.21 -2.53; Ir 0.62 -4.35 -0.08; Ir 0.70 3.51 -2.56; Ir -0.73 -3.57 -2.50; N 2.32 1.50 3.45; Ir -3.35 2.89 -0.18; Ir -3.47 1.17 -2.55; Ta 3.99 1.07 2.00; Ta -2.68 -3.28 2.00; Ir 1.99 -3.53 -2.49; Ir -0.72 -0.40 -4.75; Ta -4.05 1.69 2.01; Ir -2.08 3.56 -2.53; Ir -4.85 0.35 -0.23; N -3.54 0.00 3.45; Ir -2.04 -4.54 -0.19; Ta 1.06 0.27 4.87; N 0.17 3.64 3.45; Ir 4.75 -1.99 -0.23; Ir 1.99 -0.43 -4.76; Ir 0.64 1.95 -4.77; Ta -1.87 -0.47 4.89; N -2.75 2.90 3.50; Ta -4.79 -1.21 2.00; Ir 3.36 -4.21 -0.21; Ir 4.70 1.12 -2.52; Ir 3.37 3.47 -2.53; Ir 0.63 -2.78 -4.72; Ir -2.10 1.97 -4.74; Ta -1.05 2.42 4.88; Ta 0.22 -2.63 4.90; N 4.41 -0.69 3.46; Ir -2.06 -2.75 -4.72; Ir -3.44 -0.40 -4.73; Ta -3.20 4.55 2.06; Ta 1.87 3.17 4.87; Ta 3.15 -1.90 4.88; Ir 3.36 1.94 -4.76; N 3.54 -3.61 3.50; Ta 3.98 1.00 4.88; N -0.61 0.74 6.31; Ir 3.35 -2.79 -4.73; Ir -4.79 3.51 -2.49; Ir 4.76 -3.55 -2.51; Ta -2.72 -3.36 4.88; Ta -3.97 1.70 4.89; N 1.48 -1.41 6.32; Ir -6.08 2.65 -0.21; Ir 4.71 -0.42 -4.74; Ir 6.08 -1.19 -2.54; N -1.46 -2.15 6.32; N 2.30 1.48 6.31; Ta 5.13 -4.14 2.00; Ta -4.80 -1.19 4.87; N -5.64 2.22 3.50; Ir -0.72 -5.12 -4.72; Ir 0.65 0.37 -6.97; Ir -4.82 1.96 -4.74; Ta -0.22 5.33 4.88; Ir 1.99 -5.11 -4.72; N -3.55 0.01 6.32; Ir -2.06 0.36 -6.95; Ir -0.71 -1.99 -6.96; N 0.21 3.64 6.32; Ta -3.14 4.61 4.90; N -2.71 2.90 6.32; Ir 2.00 -1.98 -6.96; Ir -0.73 2.72 -6.97; Ta -6.09 3.96 2.05; Ir 6.23 -4.35 -0.27; N 4.40 -0.70 6.32; Ir 3.36 0.39 -6.96; Ir 1.99 2.75 -6.97; Ta 1.06 0.27 7.75; N -4.81 5.09 3.52; N 6.48 -2.88 3.45; Ta -1.87 -0.47 7.75; N 3.56 -3.60 6.32; Ta 0.22 -2.64 7.74; Ta -1.04 2.42 7.76; Ir 6.09 -2.77 -4.73; N -4.39 -2.88 6.31; Ir -3.44 2.73 -6.95; Ir 0.63 -4.33 -6.96; Ir 4.72 -5.12 -4.75; Ta 3.15 -1.91 7.75; Ta 1.88 3.17 7.75; Ir 4.70 -1.98 -6.93; Ir 7.46 -3.52 -2.54; Ta -6.07 3.89 4.90; N -5.64 2.19 6.32; Ir 4.71 2.75 -6.96; Ir 3.33 -4.34 -6.96; Ta -3.97 1.70 7.75; Ta -2.72 -3.36 7.75; Ta -4.80 -1.19 7.75; Ir 6.08 0.39 -6.93; N -0.59 0.71 9.18; Ir 0.66 -1.17 -9.18; Ir -0.70 1.14 -9.19; N 1.50 -1.44 9.14; Ta -0.22 5.33 7.75; N -4.81 5.09 6.32; Ir -2.05 -1.23 -9.15; Ir 2.00 1.20 -9.18; N -1.43 -2.17 9.14; Ta -3.13 4.60 7.74; N -7.74 4.40 3.49; N 2.32 1.51 9.18; Ir 3.37 -1.14 -9.15; Ir -3.41 1.13 -9.15; N -3.54 0.01 9.17; Ir 0.61 3.51 -9.19; N 0.18 3.63 9.18; Ir -0.74 -3.56 -9.19; N -2.74 2.90 9.14; Ir -2.08 3.48 -9.18; Ir 1.98 -3.53 -9.19; Ir 6.05 -4.34 -6.95; N 4.40 -0.69 9.17; Ir 7.46 -5.11 -4.75; Ir 7.44 -1.98 -6.92; Ir 4.73 1.22 -9.15; Ta -6.89 1.00 7.75; N -4.40 -2.88 9.17; Ta -6.06 3.89 7.74; Ta 1.19 0.21 10.63; Ta -1.79 -0.54 10.63; Ir 4.66 -3.56 -9.15; N -7.75 4.37 6.32; Ta 0.30 -2.66 10.60; Ta -1.15 2.34 10.63; Ir -4.78 3.52 -9.19; N -5.64 2.22 9.14; N -1.90 5.80 9.14; Ir 6.07 -1.19 -9.08; Ta 3.19 -1.97 10.62; Ta 1.86 3.30 10.63; Ta -2.69 -3.30 10.62; Ta -4.04 1.70 10.62; N -4.80 5.09 9.12; Ir -0.64 -0.51 -11.48; Ir 2.13 -0.30 -11.50; Ta -4.80 -1.19 10.61; Ir 0.63 1.95 -11.56; Ir -3.43 -0.52 -11.29; Ir -2.06 1.78 -11.50; Ir 0.62 -2.80 -11.47; Ta -0.31 5.29 10.63; Ta -3.19 4.55 10.60; Ir 8.79 -4.32 -6.95; Ir 3.40 2.07 -11.48; Ir 3.29 -2.66 -11.42; Ir 4.80 -0.33 -11.29; Ir 7.38 -3.56 -9.15; Ir -4.69 1.95 -11.42; Ir -0.68 -5.10 -11.47; Ir 1.96 -5.08 -11.47; Ta -6.88 1.10 10.63; N -7.74 4.40 9.14; Ta -6.08 3.97 10.60; Ir 5.96 -2.72 -11.29; Ir 4.58 -5.14 -11.48; Ir 8.77 -5.88 -9.18; Ir 7.27 -5.05 -11.50; Ir 8.73 -2.86 -11.42"}, "run_times": ["relaxations with the learned potential PET-MAD, which propose the guest's sites, 3 runs (108 to 187 atoms): 163 to 598 s each on 16 vCPUs (AMD EPYC).", "r²SCAN relaxation, 3 runs (108 to 109 atoms): 135 to 346 s each on 8 vCPUs (AMD EPYC).", "r²SCAN single point, with a search for lower electronic states, in the DFT code (108 atoms): 302 s on 16 vCPUs (AMD EPYC).", "r²SCAN single point, with a search for lower electronic states, in the DFT code (108 atoms): 48 s on one H100.", "PBEsol stresses of the perfect crystal, for its lattice, in the DFT code (1 atoms): 5 s on 16 vCPUs (AMD EPYC).", "PBEsol single point, with a search for lower electronic states, in the DFT code, 7 runs (108 to 188 atoms): 21 to 66 s each on one H200.", "RPBE stresses of the perfect crystal, for its lattice, in the DFT code (1 atoms): 5 s on 16 vCPUs (AMD EPYC).", "RPBE single point, with a search for lower electronic states, in the DFT code, 7 runs (108 to 188 atoms): 21 to 78 s each on one H200.", "r²SCAN relaxation, 9 runs (187 to 188 atoms): 408 to 975 s each on 16 vCPUs (AMD EPYC, Intel Xeon).", "r²SCAN relaxation, 7 runs (187 to 188 atoms): 17 to 128 s each on one H200.", "r²SCAN single point, with a search for lower electronic states, in the DFT code (187 atoms): 1,683 s on 32 vCPUs (AMD EPYC).", "r²SCAN single point, with a search for lower electronic states, in the DFT code, 10 runs (187 to 188 atoms): 94 to 296 s each on one H200.", "r²SCAN relaxation, 3 runs (187 to 188 atoms): 1,407 to 2,869 s each on 32 vCPUs (AMD EPYC, Intel Xeon).", "r²SCAN single point, with a search for lower electronic states, in the DFT code (188 atoms): 4,518 s on 60 vCPUs (Intel Xeon).", "PBEsol single point, with a search for lower electronic states, in the DFT code (188 atoms): 1,500 s on 32 vCPUs (AMD EPYC).", "RPBE single point, with a search for lower electronic states, in the DFT code (188 atoms): 1,808 s on 32 vCPUs (Intel Xeon)."]}